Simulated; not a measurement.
{"formula": "MgV2O4", "space_group": "P1", "property": "Bader charges", "method": {"name": "r²SCAN+U (U = 1 eV on V), with Bader's analysis of the density", "program": "our DFT code", "known_error": "In our tests on over 100 crystals, our DFT code's and VASP's mean charges of an element differed by 0.01 e in the median, and by about 0.3 e at most, in perchlorates, where our DFT code's match a calculation with all the electrons."}, "notes": ["Sites are numbered by element in the order of the structure's list, and are given only where an element's atoms differ by 0.05 e or more.", "A Bader charge is not an oxidation state: in a salt it's usually smaller, and in an alloy it also counts how the atoms share the space.", "Our own script averages the atoms' charges, and gives any maximum of the density on a bond between two like atoms of a non-metal or metalloid to those atoms.", "The remaining notes are on the crystal's structure and ground state.", "In our tests on oxides, the gap in r²SCAN with a U missed measured ones by 0.5 eV on average, and was about as often too wide as too narrow.", "r²SCAN+U can choose the wrong magnetic order, or give one to a crystal that really has none.", "With a U, an order of the d orbitals can distort a crystal far more than it really does."], "caution": "The crystal's structure or ground state is in some doubt; see the notes after the results.", "structure": {"cell": {"a": 5.944, "b": 5.946, "c": 14.63, "alpha": 89.55, "beta": 89.56, "gamma": 60.28}, "sites": [["Mg", "1a", 0, 0, 0], ["Mg", "1a", 0.0012, 0.0063, 0.6271], ["Mg", "1a", 0.0022, 0.9996, 0.25], ["Mg", "1a", 0.3377, 0.3341, 0.3323], ["Mg", "1a", 0.6683, 0.6708, 0.6695], ["Mg", "1a", 0.6695, 0.6677, 0.9153], ["V", "1a", 0.1686, 0.1679, 0.7919], ["V", "1a", 0.1692, 0.6736, 0.7913], ["V", "1a", 0.3336, 0.3329, 0.9579], ["V", "1a", 0.3336, 0.3379, 0.5822], ["V", "1a", 0.3383, 0.8349, 0.4579], ["V", "1a", 0.4968, 0.0023, 0.1238], ["V", "1a", 0.4992, 0.5025, 0.1247], ["V", "1a", 0.6725, 0.6644, 0.2899], ["V", "1a", 0.6733, 0.1699, 0.7909], ["V", "1a", 0.8347, 0.8354, 0.4577], ["V", "1a", 0.8355, 0.3389, 0.4571], ["V", "1a", 0.9993, 0.5006, 0.1246], ["O", "1a", 0.0079, 0.0077, 0.8671], ["O", "1a", 0.0097, 0.996, 0.3847], ["O", "1a", 0.0331, 0.4877, 0.8714], ["O", "1a", 0.1538, 0.1692, 0.5364], ["O", "1a", 0.162, 0.69, 0.5376], ["O", "1a", 0.1744, 0.639, 0.0432], ["O", "1a", 0.1821, 0.1725, 0.0472], ["O", "1a", 0.3098, 0.8512, 0.7149], ["O", "1a", 0.3263, 0.3446, 0.1983], ["O", "1a", 0.3323, 0.3335, 0.7121], ["O", "1a", 0.3588, 0.8193, 0.2023], ["O", "1a", 0.4894, 0.4902, 0.8688], ["O", "1a", 0.4972, 0.0308, 0.8739], ["O", "1a", 0.5146, 0.972, 0.3763], ["O", "1a", 0.525, 0.5074, 0.3769], ["O", "1a", 0.6378, 0.1837, 0.0458], ["O", "1a", 0.6623, 0.6758, 0.5326], ["O", "1a", 0.6735, 0.6579, 0.0507], ["O", "1a", 0.685, 0.1591, 0.5352], ["O", "1a", 0.8108, 0.8316, 0.2052], ["O", "1a", 0.8252, 0.3613, 0.2073], ["O", "1a", 0.8418, 0.3139, 0.7131], ["O", "1a", 0.8479, 0.8474, 0.7165], ["O", "1a", 0.981, 0.5175, 0.3805]], "relaxed_in": "r²SCAN+U (U = 1 eV on V)", "starting_structure": "a calculated one from the Materials Project"}, "values": {"mean_charges_e": {"Mg": 1.75, "V": 1.93, "O": -1.4}, "charges_of_unlike_sites_e": {"O1": -1.4, "O2": -1.41, "O3": -1.4, "O4": -1.37, "O5": -1.37, "O6": -1.4, "O7": -1.4, "O8": -1.45, "O9": -1.41, "O10": -1.33, "O11": -1.4, "O12": -1.41, "O13": -1.41, "O14": -1.4, "O15": -1.4, "O16": -1.4, "O17": -1.4, "O18": -1.4, "O19": -1.37, "O20": -1.41, "O21": -1.4, "O22": -1.47, "O23": -1.46, "O24": -1.4}, "mean_basin_volumes_Å3": {"Mg": 5.1, "V": 8.0, "O": 13.4}}, "ground_state": {"method": "r²SCAN+U", "program": "our DFT code", "energy_above_hull_meV_per_atom": 15, "magnetic_order": "ferrimagnetic", "kind_of_order_is_decided_in_this_method": false}, "notes_on_the_results": {"notes": ["The remaining notes are on the crystal's structure and ground state.", "The crystal's relaxation began in space group P3m1 with 42 atoms in the primitive cell, and didn't keep that symmetry.", "The crystal lies 15 meV per atom above another structure of this formula, one from the Materials Project in space group I4_1/a.", "The magnetic order is undecided, since the lowest states are too close to rank with confidence."]}, "run_times": {"this_property": ["Our DFT code, r²SCAN+U single point with Bader charges (42 atoms, 128 k-points, spin-polarised): 9.2 min on 16 vCPUs (AMD EPYC)."]}}